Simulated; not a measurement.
{"formula": "Ba2In3Ge2", "space_group": "C2/m", "property": "optical response and colour of a metal", "method": {"name": "r²SCAN", "program": "dft", "known_error": "In our tests on 21 metals, its reflectance near 633 nm missed the measured one by 4 percentage points in the median, but by 19 to 28 in copper, TiN and AuAl₂, and in an earlier test by 38 in VN."}, "notes": ["The spectrum is that of independent particles, without local fields or spin–orbit coupling. The free electrons' damping isn't calculated, but taken as 0.1 eV. The transitions between bands are smeared by 0.1 eV, and their lifetimes, which would smooth peaks and dips, are left out.", "A reflectance is a flat surface's at normal incidence, and the colour is that of its mirror reflection in daylight. They and ε are means over polarisations. The film is free-standing and has that mean ε, and the sunlight is AM1.5G. The sphere is far smaller than the wavelength, and a value for a range is a mean over photon energy.", "The lowest plasmon is taken as the first energy at which ε₁ rises through zero with an ε₂ under 2, or under 5 if that zero is sharp. The strongest peak of energy loss can lie far higher. Over 8 eV ε₁ often grazes zero, so the plasmon can be many eV wide, and another zero could have counted. Its energy hasn't been tested against measurement."], "structure": {"cell": {"a": 11.78, "b": 4.737, "c": 7.538, "beta": 99.65}, "sites": [["Ba", "4i", 0.3681, 0, 0.6653], ["In", "2a", 0, 0, 0], ["In", "4i", 0.3246, 0, 0.1306], ["Ge", "4i", 0.0755, 0, 0.6391]], "relaxed_in": "r²SCAN", "starting_structure": "a calculated one from the Alexandria database"}, "values": {"unscreened_plasma_energy_of_free_electrons_eV": 3.4, "least_unscreened_plasma_energy_over_polarisations_eV": 3.12, "polarisation_of_plasmon_and_onset": "in the direction in which the crystal conducts best", "lowest_plasmon_eV": 10.81, "interband_onset_eV": null, "reflectance_percent": {"450 nm": 56, "550 nm": 61, "633 nm": 61, "650 nm": 61}, "permittivity_at_633_nm": {"ε1": -6.2, "ε2": 21}, "interband_ε2": {"0.5 eV": 65, "0.75 eV": 56, "1 eV": 44, "1.25 eV": 36, "1.5 eV": 29, "2 eV": 21, "3 eV": 12, "5 eV": 4.7}, "plasmonic_quality_−ε1/ε2_at_633_nm": 0.29, "colour_CIELAB": {"L*": 82, "a*": -1, "b*": 4, "C*": 4}, "sunlight_absorbed_by_an_opaque_piece_percent": 37, "daylight_through_a_10_nm_film_percent": 24, "width_of_hyperbolic_range_eV": 0.0, "absorption_of_a_small_sphere_in_water_um2_per_um3": {"400 to 700 nm": 17, "700 to 1350 nm": 4.4}, "mean_interband_ε2_from_800_to_2500_nm": 45}, "ground_state": {"method": "r²SCAN", "program": "dft", "energy_above_hull_meV_per_atom": 139, "magnetic_order": "none"}, "notes_on_the_results": {"notes": ["The free electrons' plasma energy is 3.40 eV (3.9 nearly perpendicular to the ab plane, 3.1 along b and 3.1 at 9° from a). The plasmon is given for light polarised in the direction in which the crystal conducts best. With the transitions between bands, the lowest plasmon lies at 10.81 eV, where that polarisation's ε₁ rises through zero and ε₂, with the free electrons' part, is 0.40.", "For light polarised in the direction in which the crystal conducts best, the ε₂ of the transitions between bands is already over 1 at 0.3 eV, the lowest energy that is looked at, so no onset is given. A clear window, in which it stays under 1 just above the plasmon, is looked for only where the plasmon lies under 5 eV.", "At 633 nm, depending on the polarisation, the reflectance runs from 57 to 66%, a contrast of 8 points by the unrounded values.", "The absorption of a small sphere of it in water has no strong, clear peak between 0.5 and 5 eV, but rises to 110 μm² per μm³ by 5 eV. The sphere's plasmon needs ε₁ near −3.5 and a small ε₂.", "From 0.38 eV to 1.16 eV, ε₁ is negative for one polarisation and positive for another, and that is the widest of several such stretches. But to count as hyperbolic it has to be larger in size than ε₂ in both, and no such range is 0.05 eV wide. Within that stretch it comes nearest at 0.65 eV, where ε is −17 + 87i at 41° from c and 7.8 + 47i at 31° from a."]}, "run_times": {"this_property": ["r²SCAN single point with independent-particle optics (7 atoms, 300 k-points, 112 bands, k·p interpolation between the k-points): 88 s on 4 vCPUs (Intel Xeon)."]}}